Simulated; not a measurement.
{"formula": "KLi2YCl6", "space_group": "R3", "property": "spin–orbit splittings at the band edges", "method": {"name": "r²SCAN with spin–orbit coupling", "program": "dft", "known_error": "In our tests on 11 semiconductors with no atom heavier than tellurium, r²SCAN's split-off energies were typically 5% under the measured ones (in Carrier and Wei, arXiv:cond-mat/0403409), while its gaps are usually too narrow, and its spin splittings have had only one test against measurement (Sakano et al., arXiv:1205.3005)."}, "notes": ["The bands, and so the gap, were made self-consistent with spin–orbit coupling, with no atom moved.", "Coordinates of k are in the reciprocal axes of the conventional cell.", "The remaining notes are on the crystal's structure and ground state.", "The gap of a halide in r²SCAN+rVV10 is typically 25 to 35% too narrow, by our tests."], "caution": "Some of these results are doubtful; see the notes after them.", "values": {"r²SCAN_gap_without_the_coupling_eV": 5.7, "r²SCAN_gap_with_the_coupling_eV": 5.68, "valence_top_at": "near k = (0.39, −0.36, 0.21)", "conduction_bottom_at": "near k = (0.5, −0.11, 0.49)", "valence_spin_splitting_meV": 20, "conduction_spin_splitting_meV": 17, "conduction_spin_splitting_coefficient_α_eV_Å": 0.1}, "structure": {"cell": {"a": 6.757, "c": 18.224}, "sites": [["K", "3a", 0, 0, 0], ["Li", "3a", 0, 0, 0.213], ["Li", "3a", 0, 0, 0.721], ["Y", "3a", 0, 0, 0.5233], ["Cl", "9b", 0.0155, 0.3306, 0.7913], ["Cl", "9b", 0.0915, 0.7505, 0.2864]], "relaxed_in": "r²SCAN+rVV10", "starting_structure": "a calculated one from the Alexandria database"}, "ground_state": {"method": "r²SCAN+rVV10", "program": "dft", "energy_above_hull_meV_per_atom": 43, "magnetic_order": "none"}, "notes_on_the_results": {"notes": ["Without the coupling, the conduction edge at the zone-boundary point k = (0.5, 0, 0.5) has three levels within 201 meV. With it, the second pair of levels there lies 65 meV higher than the first, and the third 213 meV higher. The closest fit to one threefold level has a split-off energy of 58 meV. That doesn't count as a value, since unrelated levels can fit an energy so far under their spread by chance.", "Without the coupling, the valence edge isn't a threefold level that lies clear of the other bands, so it gets no split-off energy.", "Spins at the valence edge: the band's two branches lie 20 meV apart. The edge is a valley away from the k-points at which time reversal makes them meet, so it has no linear coefficient. Of such points the band comes nearest to the edge at the zone-boundary point k = (0, 0.5, 1), 14 meV lower, near which its branches part by 2αk, with α of 0.08 eV Å roughly along [1 2 0], under 0.05 roughly along [3 1 2], and next to nothing at right angles to both.", "Spins at the conduction edge: the band's two branches lie 17 meV apart. The edge lies 0.119 Å⁻¹ from the zone-boundary point k = (0.5, 0, 0.5), where time reversal makes them meet, and 4.9 meV lower than the band there. Near that point they part by 2αk, with a linear coefficient α of 0.10 eV Å roughly along [3 3 −1], under 0.05 roughly along [2 3 2], and next to nothing at right angles to both. The spins mix Rashba's pattern with a radial one. Their component along any one axis makes up at most 85% of their squared length, with each direction of k weighted by its splitting squared. The points that are equivalent to it, or nearly, have other axes, and over them all the share is 39%. Rashba's pattern makes up 29% of the spins' squared length, with the same weights."]}, "run_times": {"this_property": ["r²SCAN single point, 2 runs (10 atoms): 6 s (50 k-points) and 27 s (196 k-points) on 4 vCPUs (Intel Xeon).", "r²SCAN single point with band energies, 3 runs (10 atoms, 50 k-points): from 14 s (bands at 30 k-points) to 25 s (bands at 32 k-points) on 4 vCPUs (Intel Xeon), summing to 58 s.", "r²SCAN+SOC single point with band energies (10 atoms, 50 k-points, with a search for the band edges over many further k-points): 19 s on 16 vCPUs (Intel Xeon).", "Together these used 11 vCPU-minutes."]}}